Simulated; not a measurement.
{"formula": "Tb2SiO4Se", "space_group": "Pbcm", "property": "phonon spectrum", "method": {"name": "harmonic phonons by finite displacements in r²SCAN", "program": "Our DFT code for the forces and phonopy 4.13 for the interpolation, with our own scripts for the force constants and sums", "known_error": "In our tests of r²SCAN on insulators without moments, the highest optical frequency at Γ, without any longitudinal shift, was typically 1.3% from the measured one (91 crystals) and the entropy at 298 K 1.2% (62), with nine in ten within about 6 and 4%, but one soft polar mode was 30% too low."}, "notes": ["The force constants are from frozen waves at 8 distinct wavevectors, on a superlattice that is at least 12 Å across.", "The LO–TO splitting is from Born charges and ε∞ found by perturbation theory in our DFT code with r²SCAN.", "The optical frequencies at Γ are without the shift of the longitudinal modes.", "The sums over the modes are given whether or not the crystal survives to each temperature, and leave out anharmonicity and thermal expansion.", "The sums also lack the part of the 4f electrons that are held in the core.", "An instability between the calculated wavevectors could be missed, as could a weak one to a uniform strain.", "The Debye temperature is that of a Debye spectrum with the same mean frequency, and can lie far from the usual one, which rests on the sound waves.", "The dispersion's lines are in the reciprocal axes of the conventional cell, and run from Γ up to the wave that doubles the primitive cell. A point with * is interpolated, which is least sure for the lowest branches, and can make a real mode imaginary. At ζ = 0 the longitudinal modes have their shift for that direction. Only the lowest and the highest modes are listed, and … stands for the rest.", "Wavevectors q are in the reciprocal axes of the conventional cell.", "Our tests of these vibrations against measurement had no crystal with a partly filled 4f shell in the core.", "The remaining notes are on the crystal's structure and ground state.", "Tb is calculated as trivalent, with its 4f electrons held in the core, so their moment and levels are left out. Its PAW file is pslibrary's, regenerated with an added f projector that was set by agreement with VASP.", "Tb's filled 4f level can really lie above the anions' bands, and narrow the gap greatly.", "The gap in r²SCAN is usually too narrow, unless a real 4f level lies inside it."], "structure": {"cell": {"a": 6.026, "b": 6.965, "c": 10.8}, "sites": [["Tb", "4c", 0.1079, 0.25, 0], ["Tb", "4d", 0.3691, 0.5302, 0.25], ["Si", "4c", 0.6122, 0.25, 0], ["O", "8e", 0.2254, 0.57, 0.0321], ["O", "8e", 0.4465, 0.239, 0.62], ["Se", "4d", 0.0763, 0.8773, 0.25]], "relaxed_in": "r²SCAN", "starting_structure": "a measured one from the Crystallography Open Database"}, "values": {"has_imaginary_modes": false, "highest_frequency_cm-1": 1005, "optical_frequencies_at_gamma_cm-1": [47, 58, 63, 66, 68, 77, 89, 96, 100, 103, 106, 109, 111, 117, 118, 119, 129, 129, 129, 131, 134, 134, 138, 140, 142, 153, 159, 161, 164, 171, 172, 175, 183, 220, 232, 234, 236, 246, 252, 258, 260, 262, 264, 271, 277, 281, 287, 288, 296, 300, 322, 323, 324, 329, 351, 363, 363, 372, 381, 383, 398, 419, 443, 453, 455, 464, 473, 512, 521, 528, 534, 537, 552, 563, 566, 568, 591, 836, 837, 845, 850, 852, 852, 865, 876, 927, 928, 934, 935, 938, 941, 943, 975], "highest_longitudinal_frequency_at_gamma_cm-1": 997, "frequencies_at_zone_boundary_cm-1": {"q = (0, 0, 1/2)": [42, 42, 43, 43, 60, 60, 68, 68, 85, 85, 97, 97, 98, 98, 105, 105, 118, 118, 128, 128, 128, 128, 133, 133, 142, 142, 146, 146, 159, 159, 169, 169, 173, 173, 174, 174, 228, 228, 241, 241, 247, 247, 262, 262, 267, 267, 283, 283, 287, 287, 296, 296, 312, 312, 323, 323, 338, 338, 363, 363, 377, 377, 392, 392, 443, 443, 460, 460, 463, 463, 523, 523, 528, 528, 554, 554, 565, 565, 581, 581, 842, 842, 846, 846, 862, 862, 865, 865, 933, 933, 936, 936, 940, 940, 969, 969], "q = (1/2, 0, 0)": [47, 47, 56, 62, 65, 72, 75, 77, 78, 83, 86, 86, 111, 113, 119, 124, 126, 127, 128, 132, 134, 138, 139, 140, 146, 148, 154, 157, 164, 164, 165, 166, 174, 185, 194, 208, 220, 228, 231, 236, 240, 248, 258, 265, 266, 266, 269, 273, 279, 290, 294, 306, 311, 315, 320, 331, 335, 354, 360, 363, 365, 380, 383, 389, 422, 432, 433, 449, 459, 479, 494, 520, 528, 535, 537, 563, 570, 588, 590, 598, 837, 839, 844, 851, 851, 855, 866, 869, 914, 927, 928, 933, 934, 951, 956, 1005], "q = (1/2, 0, 1/2)": [49, 49, 67, 67, 67, 67, 75, 75, 82, 82, 95, 95, 110, 110, 117, 117, 129, 129, 130, 130, 135, 135, 140, 140, 148, 148, 156, 156, 163, 163, 173, 173, 175, 175, 192, 192, 226, 226, 234, 234, 247, 247, 259, 259, 266, 266, 274, 274, 287, 287, 303, 303, 311, 311, 321, 321, 341, 341, 363, 363, 372, 372, 386, 386, 427, 427, 446, 446, 465, 465, 505, 505, 533, 533, 551, 551, 581, 581, 593, 593, 841, 841, 847, 847, 855, 855, 863, 863, 919, 919, 930, 930, 945, 945, 976, 976], "q = (0, 1/2, 0)": [55, 55, 68, 68, 74, 74, 90, 90, 98, 98, 99, 99, 100, 100, 102, 102, 110, 110, 118, 118, 129, 129, 129, 129, 138, 138, 140, 140, 151, 151, 170, 170, 170, 170, 175, 175, 234, 234, 247, 247, 251, 251, 265, 265, 268, 268, 276, 276, 285, 285, 292, 292, 321, 321, 324, 324, 326, 326, 354, 354, 373, 373, 381, 381, 442, 442, 463, 463, 489, 489, 515, 515, 522, 522, 546, 546, 566, 566, 582, 582, 840, 840, 849, 849, 849, 849, 890, 890, 923, 923, 933, 933, 943, 943, 967, 967], "q = (1/2, 1/2, 0)": [61, 61, 65, 65, 72, 72, 88, 88, 98, 98, 99, 99, 104, 104, 110, 110, 119, 119, 125, 125, 138, 138, 142, 142, 146, 146, 158, 158, 167, 167, 173, 173, 181, 181, 193, 193, 225, 225, 239, 239, 247, 247, 256, 256, 266, 266, 274, 274, 284, 284, 293, 293, 322, 322, 328, 328, 330, 330, 353, 353, 362, 362, 372, 372, 437, 437, 452, 452, 475, 475, 500, 500, 531, 531, 564, 564, 574, 574, 588, 588, 839, 839, 848, 848, 852, 852, 872, 872, 916, 916, 927, 927, 953, 953, 972, 972], "q = (0, 1/2, 1/2)": [61, 61, 61, 61, 78, 78, 78, 78, 93, 93, 93, 93, 102, 102, 102, 102, 121, 121, 121, 121, 132, 132, 132, 132, 141, 141, 141, 141, 155, 155, 155, 155, 174, 174, 174, 174, 245, 245, 245, 245, 255, 255, 255, 255, 270, 270, 270, 270, 288, 288, 288, 288, 323, 323, 323, 323, 338, 338, 338, 338, 379, 379, 379, 379, 451, 451, 451, 451, 502, 502, 502, 502, 536, 536, 536, 536, 574, 574, 574, 574, 843, 843, 843, 843, 869, 869, 869, 869, 929, 929, 929, 929, 956, 956, 956, 956], "q = (1/2, 1/2, 1/2)": [62, 62, 62, 62, 79, 79, 79, 79, 97, 97, 97, 97, 115, 115, 115, 115, 123, 123, 123, 123, 134, 134, 134, 134, 153, 153, 153, 153, 169, 169, 169, 169, 189, 189, 189, 189, 231, 231, 231, 231, 252, 252, 252, 252, 270, 270, 270, 270, 289, 289, 289, 289, 326, 326, 326, 326, 339, 339, 339, 339, 368, 368, 368, 368, 445, 445, 445, 445, 486, 486, 486, 486, 548, 548, 548, 548, 582, 582, 582, 582, 844, 844, 844, 844, 862, 862, 862, 862, 921, 921, 921, 921, 962, 962, 962, 962]}, "dispersion_cm-1": {"(ζ, 0, 0)": {"ζ = 0": [0, 0, 0, 47, 58, 63, 66, 68, 77, 89, 96, 100, 106, 109, 111, 112, 117, "…", 935, 938, 941, 975, 997], "ζ = 1/4*": [36, 40, 48, 54, 63, 63, 66, 72, 74, 89, 101, 101, 106, 110, 111, "…", 935, 936, 948, 961, 1001], "ζ = 1/2": [47, 47, 56, 62, 65, 72, 75, 77, 78, 83, 86, 86, 111, 113, 119, "…", 933, 934, 951, 956, 1005]}, "(0, ζ, 0)": {"ζ = 0": [0, 0, 0, 47, 58, 66, 68, 75, 77, 89, 96, 102, 103, 106, 109, 111, 117, "…", 935, 938, 941, 943, 987], "ζ = 1/4*": [33, 37, 59, 64, 68, 69, 76, 79, 80, 93, 93, 101, 102, 107, 107, "…", 935, 938, 943, 954, 979], "ζ = 1/2": [55, 55, 68, 68, 74, 74, 90, 90, 97, 97, 99, 99, 100, 100, 102, 102, 110, 110, 118, 118, 129, 129, 129, 129, 138, 138, 140, 140, 151, 151, "…", 890, 890, 923, 923, 933, 933, 943, 943, 967, 967]}, "(0, 0, ζ)": {"ζ = 0": [0, 0, 0, 56, 58, 63, 66, 68, 77, 89, 96, 100, 103, 106, 109, 111, 117, "…", 938, 941, 943, 961, 975], "ζ = 1/4*": [22, 22, 40, 54, 61, 62, 62, 68, 72, 93, 96, 99, 101, 103, 107, "…", 938, 939, 942, 964, 974], "ζ = 1/2": [42, 42, 43, 43, 60, 60, 68, 68, 85, 85, 97, 97, 98, 98, 105, 105, 118, 118, 128, 128, 128, 128, 133, 133, 141, 141, 146, 146, 159, 159, "…", 865, 865, 933, 933, 936, 936, 940, 940, 969, 969]}}, "density_of_states": {"bin_width_cm-1": 100, "percent_of_modes": [12, 25, 16, 13, 7, 10, 0, 0, 8, 8, 0]}, "mean_frequency_cm-1": 368, "mean_frequency_by_element_cm-1": {"Tb": 126, "Si": 589, "O": 490, "Se": 138}, "debye_temperature_of_the_mean_frequency_K": 705, "widest_gap_cm-1": 238, "branch_groups": [{"branches": 36, "range_cm-1": [0, 208], "kinetic_energy_percent": {"Tb": 63, "Se": 32}}, {"branches": 28, "range_cm-1": [217, 399], "kinetic_energy_percent": {"O": 79, "Si": 14}}, {"branches": 16, "range_cm-1": [419, 598], "kinetic_energy_percent": {"O": 84, "Si": 15}}, {"branches": 8, "range_cm-1": [836, 902], "kinetic_energy_percent": {"O": 80, "Si": 20}}, {"branches": 8, "range_cm-1": [914, 1005], "kinetic_energy_percent": {"O": 56, "Si": 44}}], "zero_point_energy_meV_per_atom": 68.4, "vibrational_free_energy_meV_per_atom": {"50 K": 68, "100 K": 66, "200 K": 54, "298 K": 35, "600 K": -59, "1000 K": -239}, "vibrational_entropy_J_per_K_mol_atoms": {"50 K": 2.0, "100 K": 6.7, "200 K": 15.3, "298 K": 22.2, "600 K": 36.9, "1000 K": 48.9}, "isochoric_heat_capacity_J_per_K_mol_atoms": {"50 K": 4.2, "100 K": 9.4, "200 K": 15.5, "298 K": 18.8, "600 K": 22.8, "1000 K": 24.1}, "isochoric_specific_heat_at_298_K_J_per_g_K": 0.308, "mean_on_site_force_constant_N_per_m": {"Tb": 187, "Si": 726, "O": 282, "Se": 102}, "rms_displacement_along_one_axis_at_298_K_Å": {"Tb": 0.073, "Si": 0.06, "O": 0.075, "Se": 0.087}, "rms_displacement_along_one_axis_at_0_K_Å": {"Tb": 0.032, "Si": 0.039, "O": 0.053, "Se": 0.042}, "rms_displacement_by_axis_at_298_K_Å": {"Tb": {"a": 0.07, "b": 0.069, "c": 0.081}, "Si": {"a": 0.057, "b": 0.062, "c": 0.061}, "O": {"a": 0.073, "b": 0.075, "c": 0.076}, "Se": {"a": 0.084, "b": 0.093, "c": 0.082}}}, "ground_state": {"method": "r²SCAN", "program": "our DFT code", "energy_above_hull_meV_per_atom": 0, "magnetic_order_without_4f_moments": "none"}, "notes_on_the_results": {"notes": ["The zone's boundary is listed only where a wave doubles the cell. The softest mode there has 69% of its kinetic energy on Tb, 15% on Se and 11% on O, and moves the atoms mostly along b. Tb moves furthest."]}, "run_times": {"this_property": ["Our DFT code, r²SCAN single point, 119 runs: from 20 s (32 atoms, 64 k-points) to 1.9 min (64 atoms, 32 k-points) on 16 vCPUs (AMD EPYC), summing to 2.2 h.", "Our DFT code, r²SCAN DFPT permittivity and Born charges with their ground state (32 atoms, 24 k-points, 192-point k-mesh for the field's response in a reduced basis): 6.2 min on 16 vCPUs (AMD EPYC).", "phonopy, phonon spectrum and thermal properties from given force constants (32 atoms): 6 s on 4 vCPUs (AMD EPYC).", "phonopy, phonon density of states from given force constants (32 atoms): 3 s on 4 vCPUs (AMD EPYC).", "phonopy, phonon dispersion from given force constants (32 atoms): 2 s on 4 vCPUs (AMD EPYC).", "Together these used 38 vCPU-hours."]}}